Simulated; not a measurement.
{"series": "O crossing amorphous diborides", "what_changes": "the metal", "about": "These values are gathered from the members' own records, and the series may have further members that aren't given here. A pair of members is compared in the methods that have both. The methods disagree on it if two put it in opposite orders, each by more than any stated margin, and it's otherwise too close to tell if one is within that margin. Signs are counted likewise. A percentage is null where the mean size is within the margin. Agreement between methods doesn't show that they're right.", "quantities": [{"quantity": "the solution energy at a cell's lowest site, from the element's gas (or diamond, or α-boron), in eV", "methods_and_checks": ["Plane-wave PAW DFT in VASP 6.6.1, as means over periodic cells of 100 to 120 atoms that learned potentials quenched. The learned potential PET-MAD-S 1.6 mapped the guest's sites and hops. r²SCAN chose among them, and relaxed the lowest site and the highest saddle. PBEsol and RPBE are single points on those structures, scaled to their own volumes of the host, and may themselves prefer others. No value includes vibrations, and the search can miss a lower site or chain. Between the cells of one glass, the activation energy of diffusion has a standard deviation of about 15%. The solution energy's is 0.06 eV for H in alloys and 0.2 eV in nitrides and carbides (of a typical 0.4 eV), 0.2 to 0.3 eV for N, O and F (about 10%), 0.3 to 0.4 eV for B, C and Cl (35 to 50%), and 0.2, 0.45 and 0.7 eV for He, S and Ar (about 20%). Br's is 0.7 eV, as large as its typical value. A smaller difference between two hosts may be chance. This sort of case hasn't been checked against measurements. For H in metallic glasses, the same calculation mostly gave barriers that were too high, by 30 to 80%, and too low a D."], "members": [{"member": "amorphous TiB₂", "note": "Its record lists doubts.", "r²SCAN": -3.93, "PBEsol": -3.69, "RPBE": -3.17}, {"member": "amorphous ZrB₂", "note": "Its record lists doubts.", "r²SCAN": -4.21, "PBEsol": -3.87, "RPBE": -3.38}, {"member": "amorphous TaB₂", "note": "Its record lists doubts.", "r²SCAN": -2.47, "PBEsol": -2.44, "RPBE": -1.88}], "agreement": {"margin": 0.05, "all methods": {"on_each_member's_sign": {"agree": 3, "disagree": 0}, "on_each_pair's_order": {"agree": 3, "disagree": 0}}, "PBEsol against r²SCAN": {"on_each_member's_sign": {"agree": 3, "disagree": 0}, "on_each_pair's_order": {"agree": 3, "disagree": 0}, "mean_difference": 0.203, "mean_absolute_difference_as_percent_of_the_mean_size": 5.7, "mean_absolute_difference_in_changes_between_members_as_percent_of_their_mean_size": 17.8}, "RPBE against r²SCAN": {"on_each_member's_sign": {"agree": 3, "disagree": 0}, "on_each_pair's_order": {"agree": 3, "disagree": 0}, "mean_difference": 0.727, "mean_absolute_difference_as_percent_of_the_mean_size": 20.5, "mean_absolute_difference_in_changes_between_members_as_percent_of_their_mean_size": 13.8}}}, {"quantity": "the activation energy of permeation: the highest saddle on the lowest endless chain, from the element's gas (or diamond, or α-boron), in eV", "methods_and_checks": ["Plane-wave PAW DFT in VASP 6.6.1, as means over periodic cells of 100 to 120 atoms that learned potentials quenched. The learned potential PET-MAD-S 1.6 mapped the guest's sites and hops. r²SCAN chose among them, and relaxed the lowest site and the highest saddle. PBEsol and RPBE are single points on those structures, scaled to their own volumes of the host, and may themselves prefer others. No value includes vibrations, and the search can miss a lower site or chain. Between the cells of one glass, the activation energy of diffusion has a standard deviation of about 15%. The solution energy's is 0.06 eV for H in alloys and 0.2 eV in nitrides and carbides (of a typical 0.4 eV), 0.2 to 0.3 eV for N, O and F (about 10%), 0.3 to 0.4 eV for B, C and Cl (35 to 50%), and 0.2, 0.45 and 0.7 eV for He, S and Ar (about 20%). Br's is 0.7 eV, as large as its typical value. A smaller difference between two hosts may be chance. This sort of case hasn't been checked against measurements. For H in metallic glasses, the same calculation mostly gave barriers that were too high, by 30 to 80%, and too low a D."], "members": [{"member": "amorphous TiB₂", "note": "Its record lists doubts."}, {"member": "amorphous ZrB₂", "note": "Its record lists doubts.", "r²SCAN": -1.32, "PBEsol": -1.29, "RPBE": -0.82}, {"member": "amorphous TaB₂", "note": "Its record lists doubts.", "PBEsol": 0.58, "RPBE": 0.97}]}, {"quantity": "the activation energy of diffusion: the highest saddle on the lowest endless chain, over the lowest site, in eV", "methods_and_checks": ["Plane-wave PAW DFT in VASP 6.6.1, as means over periodic cells of 100 to 120 atoms that learned potentials quenched. The learned potential PET-MAD-S 1.6 mapped the guest's sites and hops. r²SCAN chose among them, and relaxed the lowest site and the highest saddle. PBEsol and RPBE are single points on those structures, scaled to their own volumes of the host, and may themselves prefer others. No value includes vibrations, and the search can miss a lower site or chain. Between the cells of one glass, the activation energy of diffusion has a standard deviation of about 15%. The solution energy's is 0.06 eV for H in alloys and 0.2 eV in nitrides and carbides (of a typical 0.4 eV), 0.2 to 0.3 eV for N, O and F (about 10%), 0.3 to 0.4 eV for B, C and Cl (35 to 50%), and 0.2, 0.45 and 0.7 eV for He, S and Ar (about 20%). Br's is 0.7 eV, as large as its typical value. A smaller difference between two hosts may be chance. This sort of case hasn't been checked against measurements. For H in metallic glasses, the same calculation mostly gave barriers that were too high, by 30 to 80%, and too low a D."], "members": [{"member": "amorphous TiB₂", "note": "Its record lists doubts."}, {"member": "amorphous ZrB₂", "note": "Its record lists doubts.", "r²SCAN": 2.89, "PBEsol": 2.58, "RPBE": 2.56}, {"member": "amorphous TaB₂", "note": "Its record lists doubts.", "r²SCAN": 3.1, "PBEsol": 3.02, "RPBE": 2.85}]}]}